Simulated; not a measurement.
{"formula": "C6H4BrCu2N5", "space_group": "Cc", "property": "spin–orbit splittings at the band edges", "method": {"name": "r²SCAN with spin–orbit coupling", "program": "dft", "known_error": "In our tests on 11 semiconductors with no atom heavier than tellurium, r²SCAN's split-off energies were typically 5% under the measured ones (in Carrier and Wei, arXiv:cond-mat/0403409), while its gaps are usually too narrow, and its spin splittings have had only one test against measurement (Sakano et al., arXiv:1205.3005)."}, "notes": ["The bands, and so the gap, were made self-consistent with spin–orbit coupling, with no atom moved.", "Coordinates of k are in the reciprocal axes of the conventional cell.", "The remaining notes are on the crystal's structure and ground state.", "r²SCAN binds monovalent Cu in halides too weakly against divalent Cu and the metal, by 0.3 to 0.5 eV for each Cu atom in our tests against measurement. So it makes the real CuCl, CuBr and CuI unstable, and halides with less Cu too stable.", "r²SCAN+rVV10 puts Cu's and Ag's filled d levels too high, so such a compound's gap is typically 0.6 to 1.1 eV too narrow, and can close."], "caution": "Some of these results are doubtful; see the notes after them.", "values": {"r²SCAN_gap_without_the_coupling_eV": 1.34, "r²SCAN_gap_with_the_coupling_eV": 1.32, "valence_top_at": "near k = (1, 0.06, 0)", "conduction_bottom_at": "zone-boundary point k = (0.5, 0.5, 0)", "valence_spin_splitting_meV": 29, "valence_spin_splitting_coefficient_α_eV_Å": 0.18, "conduction_spin_splitting_meV": 0, "conduction_spin_splitting_coefficient_α_eV_Å": "under 0.05"}, "structure": {"cell": {"a": 19.565, "b": 3.679, "c": 11.498, "beta": 103.43}, "sites": [["Cu", "4a", 0, 0.03, 0], ["Cu", "4a", 0.0977, 0.1493, 0.8151], ["C", "4a", 0.2143, 0.0437, 0.7173], ["C", "4a", 0.2446, 0.3288, 0.9006], ["C", "4a", 0.2809, 0.0932, 0.6996], ["C", "4a", 0.3131, 0.3812, 0.8909], ["C", "4a", 0.3318, 0.2717, 0.7863], ["C", "4a", 0.3985, 0.3556, 0.7577], ["N", "4a", 0.1949, 0.1678, 0.8152], ["N", "4a", 0.4055, 0.325, 0.645], ["N", "4a", 0.4576, 0.4885, 0.8289], ["N", "4a", 0.4693, 0.4424, 0.646], ["N", "4a", 0.5017, 0.4612, 0.2565], ["H", "4a", 0.1743, 0.0954, 0.1516], ["H", "4a", 0.227, 0.4283, 0.9776], ["H", "4a", 0.2936, -0.0025, 0.6181], ["H", "4a", 0.3497, 0.5197, 0.9624], ["Br", "4a", 0.0906, 0.4694, 0.5059]], "relaxed_in": "r²SCAN+rVV10", "starting_structure": "a measured one from the Crystallography Open Database"}, "ground_state": {"method": "r²SCAN+rVV10", "program": "dft", "energy_above_hull_meV_per_atom": 268, "magnetic_order": "none"}, "notes_on_the_results": {"notes": ["r²SCAN's gap with the coupling, 1.32 eV, is well under HSE06's with spin–orbit coupling, 2.39, which can make the spin splittings many times too large.", "Without the coupling, neither edge is a threefold level that lies clear of the other bands, so no split-off energy is given.", "Spins at the valence edge: the band's two branches lie 29 meV apart. The edge lies 0.095 Å⁻¹ from the zone-boundary point k = (1, 0, 0), where time reversal makes them meet, and 7.8 meV higher than the band there. Near that point they part by 2αk, with a linear coefficient α of 0.18 eV Å along [0 1 0] and next to nothing across it. The spins keep mostly to one axis, roughly along [3 0 2]. Their component along it makes up 99% of their squared length, with each direction of k weighted by its splitting squared. Rashba's pattern makes up 53% of the spins' squared length, with the same weights.", "Spins at the conduction edge: the band's two branches lie within 1 meV of each other. Near the zone-boundary point k = (0.5, 0.5, 0) they have no splitting that is linear in k, or one with a coefficient under 0.05 eV Å. The fit gives about 0.011, which is too small to be resolved here."]}, "run_times": {"this_property": ["r²SCAN single point (36 atoms, 24 k-points): 21 s on 4 vCPUs (AMD EPYC).", "r²SCAN single point (36 atoms, 120 k-points): 20 s on 16 vCPUs (AMD EPYC).", "r²SCAN single point with band energies, 2 runs (36 atoms, 24 k-points): 15 s (bands at 25 k-points) and 24 s (bands at 63 k-points) on 16 vCPUs (AMD EPYC).", "r²SCAN+SOC single point with band energies (36 atoms, 24 k-points, with a search for the band edges over many further k-points): 95 s on 16 vCPUs (AMD EPYC).", "Together these used 42 vCPU-minutes."]}}